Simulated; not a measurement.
{"formula": "Ba3Sb2S7", "space_group": "C2/c", "property": "lattice thermal conductivity", "of": {"temperature_K": 600}, "method": {"name": "the phonons' Boltzmann equation with three-phonon, four-phonon and isotope scattering, and wave-like tunnelling between branches, on forces from r²SCAN+rVV10", "program": "The DFT code, phono3py 4.13 and FourPhonon 1.3, with our own scripts for the force constants", "known_error": "In our test of r²SCAN near 300 K on 7 crystals with such strongly damped phonons, it was typically a factor of 1.4 from the measured value, and mostly too low."}, "notes": ["The crystal is taken as perfectly ordered, and any mixing of its elements on one kind of site, as in a solid solution, would usually lower the conductivity, and greatly if their masses differ widely.", "The conductivity is a mean over directions, for the perfect lattice as it is at 0 K, whether or not that survives to this temperature.", "The force constants were fitted to the forces in 70 randomly displaced supercells, with Born charges found by perturbation theory with r²SCAN.", "The strongest bonds set the cubic forces' share, which says little of a loosely held atom.", "The carriers' medians are weighted by the heat that each mode carries, and that of the free path needn't be the product of the other two. These medians follow whichever modes still carry the heat, so more scattering can raise them.", "Branches are counted from the lowest at each wavevector.", "The phonons' mesh has 90 wavevectors, and a listed mode's share of the heat is that of all its equivalent wavevectors together. The modes nearest Γ also stand for the longer waves that the mesh misses, so their shares, and those of the lowest frequencies, depend on the mesh.", "Tunnelling between branches is in the conductivity, and is left out of the shares of the heat and of the medians.", "An element's sites are numbered in the order in which the structure lists them.", "Wavevectors q are in the reciprocal axes of the conventional cell.", "The values leave out spin–orbit coupling.", "The remaining notes are on the crystal's structure and ground state.", "The gap in r²SCAN+rVV10 is typically 20 to 30% too narrow, by our tests."], "caution": "Some of these results are doubtful; see the notes after them.", "structure": {"cell": {"a": 18.337, "b": 12.249, "c": 13.159, "beta": 110.14}, "sites": [["Ba", "8f", 0.0982, 0.0038, 0.1727], ["Ba", "8f", 0.1061, 0.4988, 0.1766], ["Ba", "8f", 0.131, 0.2551, 0.4428], ["Sb", "8f", 0.0836, 0.2769, 0.9079], ["Sb", "8f", 0.2304, 0.0283, 0.9897], ["S", "8f", 0.0523, 0.251, 0.6278], ["S", "8f", 0.0542, 0.2539, 0.1804], ["S", "8f", 0.0791, 0.4796, 0.9122], ["S", "8f", 0.0856, 0.0083, 0.9153], ["S", "8f", 0.1418, 0.2517, 0.1137], ["S", "8f", 0.2458, 0.1013, 0.6349], ["S", "8f", 0.2476, 0.1033, 0.362]], "relaxed_in": "r²SCAN+rVV10", "starting_structure": "a calculated one from the Materials Project"}, "values": {"conductivity_W_per_m_K": 0.64, "conductivity_by_axis_W_per_m_K": {"a": 0.63, "b": 0.63, "c": 0.65}, "principal_conductivities_W_per_m_K": [0.62, 0.63, 0.67], "isotopically_pure_conductivity_W_per_m_K": 0.64, "conductivity_in_100_nm_grains_W_per_m_K": 0.55, "conductivity_by_axis_within_one_100_nm_grain_W_per_m_K": {"a": 0.54, "b": 0.53, "c": 0.57}, "frequency_below_which_heat_is_carried_in_100_nm_grains_cm-1": {"50%": 29, "90%": 63}, "percent_of_heat_by_the_lowest_three_branches_in_100_nm_grains": 70, "lattice_thermal_diffusivity_mm2_per_s": 0.45, "isochoric_heat_capacity_MJ_per_m3_K": 1.41, "heat_carriers": {"median_free_path_nm": 19, "median_speed_km_per_s": 1.9, "median_lifetime_ps": 7.5, "percent_of_heat_capacity_that_carries_half_the_heat": 0.41}, "frequency_below_which_heat_is_carried_cm-1": {"50%": 27, "90%": 53}, "percent_of_heat_by_frequency_cm-1": {"0 to 10": 3, "10 to 20": 22, "20 to 30": 35, "30 to 40": 22, "40 to 50": 6, "50 to 60": 3, "60 to 70": 1, "70 to 80": 1, "80 to 90": 1, "90 to 100": 1, "over 100": 4}, "percent_of_heat_by_branch": {"1": 29, "2": 27, "3": 20, "4": 6, "5": 4, "6": 1, "7 to 144": 14}, "modes_that_carry_the_most_heat": [{"branch": 3, "at": "q = (1/3, 0, 0)", "equivalent_wavevectors": 2, "frequency_cm-1": 23, "speed_km_per_s": 3.4, "lifetime_ps": 13, "percent_of_heat": 3.9}, {"branch": 1, "at": "q = (1/3, 1/5, 0)", "equivalent_wavevectors": 4, "frequency_cm-1": 17, "speed_km_per_s": 2.0, "lifetime_ps": 22, "percent_of_heat": 3.8}, {"branch": 1, "at": "q = (0, 1/5, 0)", "equivalent_wavevectors": 2, "frequency_cm-1": 10, "speed_km_per_s": 1.8, "lifetime_ps": 55, "percent_of_heat": 3.5}, {"branch": 2, "at": "q = (1/3, 0, 0)", "equivalent_wavevectors": 2, "frequency_cm-1": 13, "speed_km_per_s": 2.1, "lifetime_ps": 31, "percent_of_heat": 3.5}, {"branch": 2, "at": "q = (0, 1/5, 0)", "equivalent_wavevectors": 2, "frequency_cm-1": 10, "speed_km_per_s": 1.9, "lifetime_ps": 46, "percent_of_heat": 3.3}, {"branch": 3, "at": "q = (1/3, 1/5, 0)", "equivalent_wavevectors": 4, "frequency_cm-1": 29, "speed_km_per_s": 3.1, "lifetime_ps": 7.6, "percent_of_heat": 3.2}, {"branch": 3, "at": "q = (1/3, 1/5, −1/3)", "equivalent_wavevectors": 4, "frequency_cm-1": 34, "speed_km_per_s": 2.8, "lifetime_ps": 7.3, "percent_of_heat": 3.1}, {"branch": 3, "at": "q = (0, 1/5, 0)", "equivalent_wavevectors": 2, "frequency_cm-1": 21, "speed_km_per_s": 3.7, "lifetime_ps": 11, "percent_of_heat": 3.0}], "heat_capacity_weighted_anharmonic_linewidth_percent_of_frequency": 6.4, "cubic_forces_at_classical_thermal_displacements_percent_of_harmonic": 29, "four_phonon_percent_of_heat_carrying_phonons_scattering": 9, "tunnelling_percent_of_conductivity": 33}, "ground_state": {"method": "r²SCAN+rVV10", "program": "dft", "energy_above_hull_meV_per_atom": 0, "magnetic_order": "none"}, "notes_on_the_results": {"notes": ["The direction of the lowest principal value lies 27° from a.", "The conductivity would be 7% higher without four-phonon scattering, and unchanged in the relaxation-time approximation.", "Our own correction for the longest sound waves, which phono3py's mesh samples poorly, gives 14% of the conductivity.", "The grains' walls are taken to scatter every phonon. The conductivity in grains includes 0.21 W/(m K) of tunnelling, which was calculated again with the walls' scattering added to the modes' widths. The values by axis within one grain include tunnelling.", "Tunnelling isn't calculated again for the mean values without four-phonon scattering and with one isotope of each element, but is held at 0.21 W/(m K).", "By the fitted force constants, the lowest optical mode at Γ is 36 cm⁻¹, moving the atoms mostly along b, with 51% of its kinetic energy on Ba (22% on Ba1 and 20% on Ba2), 26% on Sb (15% on Sb1 and 11% on Sb2) and 23% on S; and the lowest mode of the waves that double the cell, at q = (0, 0, 1/2), is 24 cm⁻¹, moving the atoms mostly along b, with 47% of its kinetic energy on Ba (17% on Ba2 and 17% on Ba1), 28% on Sb (15% on Sb1 and 13% on Sb2) and 24% on S. Under 40 cm⁻¹ the fit can be off by tens of cm⁻¹, and can hide a weak instability. A mode can be low because its atoms are heavy, so these shares needn't show which atom is held most loosely.", "At 600 K its phonons are strongly damped. Heat then also shifts their frequencies, which is left out, and can change the value by a third or more.", "A separate calculation of its harmonic spectrum, by frozen waves, found no imaginary mode at its own wavevectors."]}, "run_times": {"this_property": ["Drawing of randomly displaced supercells: 7 s on 4 vCPUs (Intel Xeon).", "r²SCAN+rVV10 single point, 74 runs: from 33 s (192 atoms, 1 k-point) to 4.6 min (144 atoms, 2 k-points) on 16 vCPUs (Intel Xeon), summing to 2.0 h.", "r²SCAN DFPT permittivity and Born charges with their ground state (48 atoms, 16 k-points, further k-points of its own for the field's response): 1.9 min on 16 vCPUs (AMD EPYC).", "phono3py and FourPhonon, phonon Boltzmann transport with three-phonon scattering and randomly sampled four-phonon processes, after a fit of force constants to given forces (48 atoms, 90 three-phonon q-points): 24 min on 16 vCPUs (AMD EPYC).", "Together these used 39 vCPU-hours."]}}